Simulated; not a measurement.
{"formula": "RbK2TbV2O8", "space_group": "P-3m1", "property": "relaxed structure and formation energy", "method": {"name": "r²SCAN", "program": "our DFT code", "known_error": "On compounds of trivalent lanthanides with 4f in the core in our tests, it missed measured volumes by 1.5% and five formation enthalpies by 0.1 eV per atom on average. Its competing phases and elements may have used one too. Put on one zero, their energies agreed within 0.13 meV per atom in nine of ten, but about one magnetic run in fifty ended in another state."}, "notes": ["A learned potential took the relaxation's first steps, and DFT finished it. No distortion of lower symmetry was looked for, except any that an order of spins or orbitals brings, so the crystal may be unstable against one.", "The hull is built from a list of measured and predicted phases of these elements, in the same method. Most of those were relaxed by a learned potential and then loosely by DFT, which in a few left the potential's cell as it was.", "A label such as O1 counts that element's sites, in the structure's order.", "Our list of phases has no other structure of this formula, so none was compared.", "Tb is calculated as trivalent, with its 4f electrons held in the core, so their moment and levels are left out. Its PAW file is pslibrary's, regenerated with an added f projector that was set by agreement with VASP.", "The gap in r²SCAN is usually too narrow, but the 4f levels that are left out, above all Pr's and Tb's, can really lie inside a wide gap, and make the real one narrower still."], "structure": {"cell": {"a": 5.954, "c": 7.637}, "sites": [["Rb", "1a", 0, 0, 0], ["K", "2d", "1/3", "2/3", 0.3112], ["Tb", "1b", 0, 0, 0.5], ["V", "2d", "1/3", "2/3", 0.7561], ["O", "2d", "1/3", "2/3", 0.9719], ["O", "6i", 0.176, 0.824, 0.6759]], "relaxed_in": "r²SCAN", "before_relaxation": {"source": "a measured one from the Crystallography Open Database", "space_group": "P-3m1", "cell": {"a": 5.967, "c": 7.738}, "sites": [["Rb", "1a", 0, 0, 0], ["K", "2d", "1/3", "2/3", 0.2996], ["Tb", "1b", 0, 0, 0.5], ["V", "2d", "1/3", "2/3", 0.7491], ["O", "2d", "1/3", "2/3", 0.961], ["O", "6i", 0.1765, 0.8235, 0.6746]]}}, "values": {"formation_energy_eV_per_atom": -2.806, "energy_above_hull_meV_per_atom": 0, "band_gap_eV": 3.8, "gap_is_direct": false, "least_direct_gap_eV": 3.91, "density_g_per_cm3": 3.91, "volume_Å3_per_atom": 16.75, "magnetic_order_without_4f_moments": "none", "dimensions_of_bonding": 3, "is_polar": false, "nearest_neighbours_Å": {"V–O": 1.65, "Tb–O": 2.26, "K–O": 2.59, "Rb–O": 3.07}, "neighbours": {"Rb": "12 O (6 at 3.07 and 6 at 3.44 Å)", "K": "10 O (1 at 2.59, 6 at 2.98 and 3 at 3.22 Å)", "Tb": "6 O at 2.26 Å [TbO₆ octahedron]", "V": "4 O (1 at 1.65 and 3 at 1.73 Å) [VO₄ tetrahedron]", "O1": "1 V at 1.65 Å, 1 K at 2.59 Å and 3 Rb at 3.44 Å", "O2": "1 V at 1.73 Å, 1 Tb at 2.26 Å, 3 K (2 at 2.98 and 1 at 3.22 Å) and 1 Rb at 3.07 Å"}, "shortest_distances_of_other_pairs_Å": {"K–V": 3.4, "K–Tb": 3.73, "Rb–Tb": 3.82, "Rb–V": 3.91, "Tb–V": 3.96}, "lowest_mixture_of_other_formulas": [{"formula": "K3TbV2O8", "space_group": "P2_1/m", "share_of_atoms": 0.667, "formation_energy_eV_per_atom": -2.808, "structure_is_by_analogy": true}, {"formula": "Rb3TbV2O8", "space_group": "P-3m1", "share_of_atoms": 0.333, "formation_energy_eV_per_atom": -2.794, "structure_is_by_analogy": true}], "energy_above_that_mixture_meV_per_atom": -3}, "measured": ["Measured at an unlisted temperature: a = 5.967 Å and c = 7.738 Å (Izvestiya Akademii Nauk SSSR, Neorganicheskie Materialy 27, 88, 1991; COD 1536611). The relaxed volume is 1.7% smaller. In the measured cell, the relaxed fractional coordinates put every atom within 0.09 Å of its measured place.", "Measured: volume 17.04 Å³/atom (diffraction)."], "notes_on_the_results": {"notes": ["The formation energy is relative to bcc Rb, bcc K, hcp Tb (with weak ferromagnetic 5d moments in r²SCAN; another order or stacking of that metal may lie slightly lower), bcc V and O₂ molecules.", "The relaxed crystal is itself among the listed phases, one from the Materials Project, and the Materials Project or the COD lists a sample in its space group.", "Formation energies here have false steps from one lanthanide to the next. In our tests against measurement, and relative to La₂O₃, the sesquioxides in plain r²SCAN are bound too weakly by 0.4 eV for each Pr, 0.25 for Nd and 0.1 for Sm, and too strongly for Tb to Tm. The steps are smaller in alloys. The energy above the hull mostly cancels these steps. These calculations overstate the lanthanides' contraction. In our r²SCAN tests against measured cells, insulators' volumes were typically 2% too large with Pr or Nd and 1 to 2% too small with Dy to Tm, against 0.5% too large with Y, La or Lu.", "No moments survive from a start with parallel spins.", "The band gap is indirect, from M to Γ. The least direct gap lies at a point near k = (0.06, 0, 0.11). Here k is in the reciprocal axes of the conventional cell."]}, "run_times": {"relaxation_and_ground_state": ["The learned potential PET-OMat, first guess at the structure, which DFT may not use (14 atoms): 7 s on 4 vCPUs (Intel Xeon).", "Our DFT code, r²SCAN single point, 2 runs (14 atoms): 10 s (36 k-points, spin-polarised) and 11 s (240 k-points) on 4 vCPUs (AMD EPYC).", "Our DFT code, r²SCAN relaxation (14 atoms, 36 k-points, 6 steps): 13 s on 4 vCPUs (AMD EPYC).", "Our DFT code, r²SCAN single point with band energies, 2 runs (14 atoms, 48 k-points): 8 s (bands at 25 k-points) and 13 s (bands at 38 k-points) on 4 vCPUs (AMD EPYC).", "Together these used 4.1 vCPU-minutes."]}}